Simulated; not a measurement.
{"formula": "Na2C2O4N8·3H2O", "space_group": "C2", "property": "Bader charges", "method": {"name": "r²SCAN, with Bader's analysis of the density", "program": "our DFT code", "known_error": "In our tests on over 100 crystals, our DFT code's and VASP's mean charges of an element differed by 0.01 e in the median, and by about 0.3 e at most, in perchlorates, where our DFT code's match a calculation with all the electrons."}, "notes": ["Sites are numbered by element in the order of the structure's list, and are given only where an element's atoms differ by 0.05 e or more.", "A Bader charge is not an oxidation state: in a salt it's usually smaller, and in an alloy it also counts how the atoms share the space.", "Our own script averages the atoms' charges, and gives any maximum of the density on a bond between two like atoms of a non-metal or metalloid to those atoms.", "The remaining notes are on the crystal's structure and ground state.", "The gap in r²SCAN is typically 20 to 30% too narrow, by our tests."], "structure": {"cell": {"a": 8.803, "b": 12.433, "c": 6.102, "beta": 129.2}, "sites": [["Na", "4c", 0.2286, 0, 0.5855], ["C", "4c", 0.1064, 0.2753, 0.4206], ["O", "2a", 0, 0.5868, 0], ["O", "4c", 0.0937, 0.9613, 0.8202], ["O", "4c", 0.1599, 0.7394, 0.8611], ["O", "4c", 0.2474, 0.1152, 0.2826], ["N", "4c", 0.0524, 0.3721, 0.4602], ["N", "4c", 0.0564, 0.1808, 0.4633], ["N", "4c", 0.2097, 0.2928, 0.3265], ["N", "4c", 0.2353, 0.7123, 0.7481], ["H", "4c", 0.0571, 0.6347, 0.9425], ["H", "4c", 0.1342, 0.8866, 0.8726], ["H", "4c", 0.1565, 1.0028, 0.9919]], "relaxed_in": "r²SCAN", "starting_structure": "a measured one from the Crystallography Open Database"}, "values": {"mean_charges_e": {"Na": 0.9, "C": 1.5, "O": -0.87, "N": -0.3, "H": 0.62}, "charges_of_unlike_sites_e": {"O1": -1.27, "O2": -1.26, "O3": -0.6, "O4": -0.57, "N1": -0.55, "N2": -0.63, "N3": -0.65, "N4": 0.62}, "mean_basin_volumes_Å3": {"Na": 8.4, "C": 5.7, "O": 17.2, "N": 11.9, "H": 2.0}}, "ground_state": {"method": "r²SCAN", "program": "our DFT code", "energy_above_hull_meV_per_atom": 477, "magnetic_order": "none"}, "run_times": {"this_property": ["Our DFT code, r²SCAN single point with Bader charges (25 atoms, 144 k-points): 13 s on 16 vCPUs (AMD EPYC)."]}}